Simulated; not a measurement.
{"material": "amorphous Be₂Tm₂O₅ on GaN", "family": "amorphous insulators on GaN and silicon carbide", "design": {"channel": "GaN", "host": "Tm", "guest": "Be", "share": 0.5, "nitrogen": 0}, "what": "one cell of amorphous Be₂Tm₂O₅", "formula": "Be26Tm26O65", "method": "Quenched from the melt with the learned potential PET-MAD, which also gave the vibrations, and relaxed with its cell in r²SCAN (our DFT code). The gap with vibrations is from one snapshot, so its difference from the gap at rest is noisy. A gap is at Γ. It passes over one filled level for every 20 anions, and up to as many empty ones that are spread over fewer than ten atoms. The optical permittivity is from r²SCAN in VASP.", "check_against_measurements": {"summary": "Barriers for holes were compared with 18 photoemission values from three groups, mostly of simple oxides on GaN. A change of insulator within one group's values was 0.63 eV off, against 1.03 eV for predicting no change, but among the metal oxides alone it was hardly better than predicting no change. Barriers for electrons failed the same check (1.6 eV off, no better than no change), and oxynitrides, the interface's own dipole and the other properties are unchecked.", "properties": {"barrier for holes": {"bar": "missed, with an error in a change of 0.63 eV, where 0.5 was allowed and predicting no change gives 1.03", "least_change_taken_as_resolved": "0.65 eV"}}, "failed": {"barrier for electrons": "an error in a change of 1.63 eV, against a bar of 0.50 and 1.60 for predicting no change"}}, "known_limit": "Against 12 measured cases on GaN and SiC, ten of this method's conduction edges were within about 0.8 eV, as often high as low. MgO's was about 3 eV too low, and that of an oxide of Al and Ti 1.5 eV too high. So a change in the barrier for electrons between insulators was no better than predicting none. Where our DFT code holds a lanthanide's 4f shell in the core, it uses pslibrary's PAW files with an added f projector. That projector was set by agreement with VASP, so a repeat in VASP isn't wholly independent.", "caveats": ["The learned potential treated Tm as Lu. DFT has Tm with its 4f shell in the core, so the edges leave out any 4f levels.", "By our own rule, a cell is partly crystallised if its cations' strongest Bragg peak is over half a perfect crystal's. Glassy ones have 0.15 to 0.4 of it, and some lie between.", "The hybrid's gaps of these glasses can miss those of real films by about 2 eV either way. Silica's is 9.9 eV against a measured 8.9 (Afanas'ev and Stesmans, 2000), and MgO's barriers on GaN are 2.3 eV for holes and 0.1 for electrons, against a measured 1.2 and 2.8 (Supardan and colleagues, 2019)."], "quench_ps": 15.0, "partly_crystallised": false, "density_g_cm3": 7.205, "optical_permittivity_zz": 3.471, "gap_ev": {"r2scan": 4.707, "hse06": 5.773, "dielectric_dependent_pbe0": 6.873, "dielectric_dependent_pbe0_with_vibrations": 6.439}, "cations": {"Be": {"anions_around": 3.615, "median_bond_angstrom": 1.606}, "Tm": {"anions_around": 6.923, "median_bond_angstrom": 2.263}}, "largest_force_left_ev_angstrom": 0.018, "structure_from_learned_potential": {"lattice_angstrom": [[10.93, 0.0, 0.0], [0.0, 10.93, 0.0], [0.0, 0.0, 10.93]], "sites_fractional": [["O", 0.3361, 0.8289, 0.6145], ["O", 0.1236, 0.1908, 0.2987], ["O", 0.1641, 0.6419, 0.2513], ["O", 0.0328, 0.4599, 0.2987], ["O", 0.0209, 0.0383, 0.1519], ["O", 0.6861, 0.4267, 0.1708], ["O", 0.6803, 0.1463, 0.7234], ["Tm", 0.99, 0.6315, 0.3986], ["Tm", 0.0375, 0.6366, 0.1053], ["Tm", 0.2004, 0.8414, 0.2366], ["O", 0.5427, 0.446, 0.4666], ["O", 0.9585, 0.5475, 0.5869], ["O", 0.6249, 0.4336, 0.9514], ["O", 0.3653, 0.7367, 0.2896], ["Be", 0.2451, 0.4025, 0.5312], ["O", 0.5062, 0.9977, 0.6372], ["Tm", 0.7537, 0.6415, 0.1693], ["Be", 0.8737, 0.4361, 0.5762], ["Tm", 0.1434, 0.9037, 0.5825], ["Tm", 0.2034, 0.8075, 0.8753], ["O", 0.7403, 0.777, 0.0184], ["Tm", 0.6075, 0.1657, 0.2633], ["Tm", 0.1368, 0.58, 0.666], ["Be", 0.7772, 0.1632, 0.8238], ["Tm", 0.8385, 0.1073, 0.5824], ["Tm", 0.8201, 0.8948, 0.3529], ["Be", 0.4741, 0.3137, 0.4511], ["O", 0.2899, 0.3603, 0.888], ["O", 0.0637, 0.9824, 0.8991], ["Be", 0.0588, 0.0612, 0.3215], ["Be", 0.1833, 0.0634, 0.8651], ["Be", 0.2051, 0.2465, 0.9452], ["Tm", 0.8881, 0.7675, 0.6763], ["O", 0.913, 0.24, 0.1742], ["Tm", 0.5138, 0.8595, 0.3048], ["Tm", 0.6858, 0.6334, 0.4748], ["Be", 0.8871, 0.101, 0.2092], ["O", 0.5228, 0.7435, 0.4839], ["O", 0.5585, 0.9059, 0.1198], ["O", 0.7353, 0.301, 0.3712], ["Tm", 0.2951, 0.2259, 0.6992], ["O", 0.0626, 0.4916, 0.8386], ["Be", 0.6609, 0.3548, 0.4967], ["O", 0.8589, 0.7561, 0.4827], ["O", 0.9259, 0.7381, 0.2358], ["Be", 0.3872, 0.3578, 0.2229], ["O", 0.8451, 0.404, 0.8352], ["O", 0.1246, 0.2861, 0.0609], ["O", 0.215, 0.5104, 0.4517], ["Tm", 0.4091, 0.0109, 0.0416], ["Be", 0.3564, 0.974, 0.6509], ["Be", 0.1823, 0.4011, 0.1128], ["Be", 0.9488, 0.9962, 0.7991], ["O", 0.922, 0.2982, 0.5619], ["O", 0.2793, 0.0708, 0.5657], ["O", 0.7086, 0.9954, 0.4896], ["O", 0.8584, 0.6507, 0.8409], ["Tm", 0.0068, 0.3141, 0.7498], ["O", 0.2706, 0.12, 0.973], ["O", 0.9238, 0.0824, 0.3697], ["Be", 0.5535, 0.0572, 0.7657], ["Be", 0.3877, 0.6019, 0.7655], ["O", 0.3629, 0.3278, 0.5401], ["O", 0.5522, 0.6198, 0.1098], ["O", 0.1411, 0.1936, 0.8139], ["O", 0.8918, 0.529, 0.0406], ["Be", 0.4623, 0.4428, 0.5989], ["Be", 0.0617, 0.1973, 0.1535], ["Tm", 0.3482, 0.6015, 0.1386], ["O", 0.8434, 0.8973, 0.8452], ["O", 0.6827, 0.7648, 0.3049], ["O", 0.2621, 0.4204, 0.2323], ["O", 0.6981, 0.6946, 0.6619], ["Tm", 0.7086, 0.9862, 0.0129], ["O", 0.1411, 0.9611, 0.3809], ["Be", 0.5758, 0.0586, 0.514], ["O", 0.4683, 0.1773, 0.7818], ["Tm", 0.3326, 0.6775, 0.4771], ["O", 0.7544, 0.1694, 0.9591], ["O", 0.3312, 0.9839, 0.219], ["Tm", 0.6825, 0.516, 0.772], ["O", 0.3767, 0.5571, 0.6317], ["O", 0.5567, 0.9493, 0.873], ["O", 0.2641, 0.6123, 0.83], ["Tm", 0.9558, 0.2958, 0.3608], ["O", 0.0822, 0.7612, 0.7295], ["Tm", 0.3048, 0.1077, 0.3696], ["O", 0.5044, 0.0422, 0.3839], ["O", 0.7988, 0.5368, 0.3438], ["Be", 0.1717, 0.4965, 0.3147], ["O", 0.76, 0.0366, 0.2012], ["Be", 0.577, 0.4752, 0.0858], ["O", 0.9052, 0.1384, 0.7733], ["O", 0.3482, 0.7845, 0.0228], ["O", 0.9612, 0.9609, 0.641], ["O", 0.7366, 0.4487, 0.5838], ["O", 0.4464, 0.4149, 0.1096], ["O", 0.19, 0.5236, 0.0392], ["Be", 0.0496, 0.9539, 0.0374], ["Be", 0.7337, 0.422, 0.2998], ["Tm", 0.4759, 0.3043, 0.9376], ["Be", 0.2039, 0.4904, 0.8972], ["O", 0.1385, 0.7297, 0.4947], ["Be", 0.8223, 0.7708, 0.9071], ["O", 0.1638, 0.3722, 0.6399], ["O", 0.1002, 0.8195, 0.0566], ["Tm", 0.8041, 0.3476, 0.0277], ["O", 0.5778, 0.2255, 0.5315], ["O", 0.2667, 0.9731, 0.778], ["Tm", 0.5361, 0.8041, 0.6661], ["Tm", 0.5398, 0.7621, 0.9781], ["Be", 0.5705, 0.2445, 0.6839], ["O", 0.5276, 0.1619, 0.0818], ["O", 0.4369, 0.2659, 0.3167], ["Be", 0.9223, 0.5256, 0.8857], ["O", 0.5079, 0.6605, 0.811], ["O", 0.5368, 0.3878, 0.7147]]}, "structure_after_r2scan": {"lattice_angstrom": [[11.221, 0.138, -0.032], [0.138, 10.613, 0.053], [-0.032, 0.053, 10.969]], "sites_fractional": [["O", 0.334, 0.8286, 0.604], ["O", 0.1194, 0.1954, 0.3038], ["O", 0.1703, 0.6537, 0.2596], ["O", 0.0437, 0.4699, 0.2756], ["O", 0.0247, 0.0392, 0.1461], ["O", 0.6895, 0.4309, 0.1751], ["O", 0.6774, 0.1411, 0.7227], ["Tm", 0.9968, 0.6324, 0.4036], ["Tm", 0.039, 0.628, 0.1158], ["Tm", 0.2013, 0.856, 0.2269], ["O", 0.5422, 0.4475, 0.4713], ["O", 0.9578, 0.5428, 0.5933], ["O", 0.6289, 0.4439, 0.9554], ["O", 0.3652, 0.7422, 0.2861], ["Be", 0.2457, 0.3988, 0.5331], ["O", 0.503, 0.9943, 0.6372], ["Tm", 0.7567, 0.6396, 0.1678], ["Be", 0.8706, 0.4355, 0.5677], ["Tm", 0.1414, 0.9083, 0.589], ["Tm", 0.2005, 0.807, 0.8792], ["O", 0.7374, 0.7748, 0.0153], ["Tm", 0.6079, 0.1568, 0.2669], ["Tm", 0.1377, 0.5805, 0.6694], ["Be", 0.7748, 0.1637, 0.8186], ["Tm", 0.8321, 0.1135, 0.5753], ["Tm", 0.8213, 0.8934, 0.3493], ["Be", 0.4743, 0.314, 0.454], ["O", 0.2927, 0.3535, 0.8937], ["O", 0.0569, 0.9814, 0.8925], ["Be", 0.0612, 0.0666, 0.339], ["Be", 0.1727, 0.0612, 0.8613], ["Be", 0.2047, 0.241, 0.9492], ["Tm", 0.8883, 0.7667, 0.6758], ["O", 0.915, 0.2436, 0.171], ["Tm", 0.5156, 0.8525, 0.305], ["Tm", 0.6899, 0.6295, 0.4737], ["Be", 0.8931, 0.1, 0.2079], ["O", 0.5197, 0.7309, 0.478], ["O", 0.5611, 0.9081, 0.123], ["O", 0.7255, 0.2894, 0.3744], ["Tm", 0.2933, 0.2215, 0.7078], ["O", 0.0631, 0.4922, 0.8442], ["Be", 0.6563, 0.3502, 0.499], ["O", 0.8588, 0.7517, 0.4829], ["O", 0.9226, 0.7366, 0.2391], ["Be", 0.3953, 0.3606, 0.2219], ["O", 0.8482, 0.4052, 0.8391], ["O", 0.1334, 0.2835, 0.0678], ["O", 0.2074, 0.5058, 0.4505], ["Tm", 0.4108, 0.0142, 0.0418], ["Be", 0.3537, 0.9728, 0.6425], ["Be", 0.1889, 0.4008, 0.1182], ["Be", 0.9432, 0.999, 0.7961], ["O", 0.9255, 0.2982, 0.5506], ["O", 0.2783, 0.0752, 0.563], ["O", 0.7058, 0.0002, 0.4794], ["O", 0.8543, 0.6515, 0.8386], ["Tm", 0.0044, 0.3193, 0.7432], ["O", 0.2576, 0.1011, 0.9713], ["O", 0.9256, 0.082, 0.3666], ["Be", 0.5515, 0.0518, 0.766], ["Be", 0.3857, 0.5977, 0.7658], ["O", 0.365, 0.3261, 0.543], ["O", 0.5532, 0.6266, 0.1188], ["O", 0.1361, 0.1983, 0.8167], ["O", 0.8921, 0.532, 0.0419], ["Be", 0.4624, 0.4441, 0.6016], ["Be", 0.0645, 0.1941, 0.1542], ["Tm", 0.3514, 0.6081, 0.1375], ["O", 0.8398, 0.9032, 0.8451], ["O", 0.687, 0.7586, 0.3086], ["O", 0.2716, 0.4227, 0.2334], ["O", 0.6964, 0.6946, 0.6586], ["Tm", 0.7043, 0.9901, 0.012], ["O", 0.1464, 0.961, 0.3845], ["Be", 0.5729, 0.0577, 0.514], ["O", 0.469, 0.1757, 0.7854], ["Tm", 0.3249, 0.6767, 0.4698], ["O", 0.7512, 0.1738, 0.9526], ["O", 0.3336, 0.9952, 0.2187], ["Tm", 0.6875, 0.5159, 0.772], ["O", 0.3737, 0.5594, 0.6306], ["O", 0.5558, 0.9473, 0.8751], ["O", 0.2653, 0.6091, 0.8304], ["Tm", 0.9556, 0.3103, 0.3506], ["O", 0.0786, 0.7624, 0.7365], ["Tm", 0.3069, 0.1155, 0.3714], ["O", 0.4994, 0.038, 0.3877], ["O", 0.816, 0.5133, 0.3534], ["Be", 0.1785, 0.5019, 0.3107], ["O", 0.767, 0.0382, 0.1963], ["Be", 0.5791, 0.4802, 0.0912], ["O", 0.9, 0.1447, 0.7664], ["O", 0.3514, 0.7901, 0.0211], ["O", 0.9555, 0.9618, 0.6362], ["O", 0.7363, 0.4402, 0.5861], ["O", 0.4519, 0.4192, 0.1089], ["O", 0.1949, 0.5269, 0.042], ["Be", 0.0468, 0.9547, 0.0313], ["Be", 0.7336, 0.4125, 0.3038], ["Tm", 0.4843, 0.3124, 0.9342], ["Be", 0.2038, 0.4881, 0.9015], ["O", 0.1338, 0.7266, 0.5087], ["Be", 0.819, 0.7733, 0.9053], ["O", 0.1672, 0.3705, 0.6419], ["O", 0.0999, 0.8166, 0.0552], ["Tm", 0.8029, 0.3486, 0.0274], ["O", 0.5741, 0.2225, 0.5353], ["O", 0.2563, 0.9728, 0.7684], ["Tm", 0.5269, 0.7937, 0.6588], ["Tm", 0.5414, 0.7612, 0.9751], ["Be", 0.5675, 0.2417, 0.686], ["O", 0.5316, 0.1649, 0.0781], ["O", 0.4435, 0.2686, 0.3184], ["Be", 0.9233, 0.5274, 0.889], ["O", 0.5034, 0.6565, 0.8102], ["O", 0.538, 0.3898, 0.7193]]}, "run_times": ["r²SCAN and HSE06 on the channel's crystal in our DFT code (4 atoms): 11 s on 16 vCPUs (Intel Xeon).", "melt, quench and vibrations of the glass with PET-MAD, 6 runs (117 atoms): 2,082 to 2,470 s each on 4 vCPUs (AMD EPYC).", "r²SCAN relaxation of the glass in our DFT code, 6 runs (117 atoms): 96 to 357 s each on 16 vCPUs (AMD EPYC, Intel Xeon).", "levels of the glass in our DFT code, once with HSE06 and twice with dielectric-dependent PBE0, 6 runs (117 atoms): 217 to 625 s each on 16 vCPUs (AMD EPYC, Intel Xeon).", "melt and quench of the insulator on the channel with PET-MAD, 10 runs (303 atoms): 866 to 1,833 s each on 16 vCPUs (AMD EPYC, Intel Xeon).", "r²SCAN relaxation of the stack in our DFT code, 10 runs (393 atoms): 395 to 1,281 s each on 16 vCPUs (AMD EPYC, Intel Xeon)."]}